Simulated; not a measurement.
{"series": "Loss of NMe2 from Al(NMe2)ₙMe₃₋ₙ as a radical, in the gas", "what_changes": "the number of NMe2 ligands, n", "about": "These values are gathered from the members' own records, and the series may have further members that aren't given here. A pair of members is compared in the methods that have both. The methods disagree on it if two put it in opposite orders, each by more than any stated margin, and it's otherwise too close to tell if one is within that margin. Signs are counted likewise. A percentage is null where the mean size is within the margin. Agreement between methods doesn't show that they're right.", "quantities": [{"quantity": "the reaction's enthalpy at 298 K, in kJ/mol", "methods_and_checks": ["Single points, in Gaussian bases, on PBE0-D3(BJ) structures, with shared vibrational and spin–orbit terms. CCSD(T) is in a triple-zeta basis, with MP2's correction to quadruple zeta. A member may never have been made. The check that follows covers only the members that are marked as within it. On 36 measured main-group bond enthalpies (nearly all to H, halogens or alkyls, and none of them to Ga or In), ωB97M-V is off by a mean of 10 kJ/mol (3.1%), and passes the marks that were set beforehand."], "members": [{"member": "AlMe2(NMe2)", "ωB97M-V": 405.5, "PBE0-D3(BJ)": 376.2, "r²SCAN-D4": 369.1, "ωB97M(2)": 405.7, "CCSD(T)": 404.0}, {"member": "AlMe(NMe2)2", "ωB97M-V": 391.1, "PBE0-D3(BJ)": 359.5, "r²SCAN-D4": 349.9, "ωB97M(2)": 387.2, "CCSD(T)": 386.2}, {"member": "Al(NMe2)3", "ωB97M-V": 397.7, "PBE0-D3(BJ)": 364.9, "r²SCAN-D4": 353.9, "ωB97M(2)": 390.4, "CCSD(T)": 390.0}], "agreement": {"margin": 4.0, "all methods": {"on_each_member's_sign": {"agree": 3, "disagree": 0}, "on_each_pair's_order": {"agree": 2, "disagree": 0, "too_close_to_tell": 1}}, "PBE0-D3(BJ) against ωB97M-V": {"on_each_member's_sign": {"agree": 3, "disagree": 0}, "on_each_pair's_order": {"agree": 3, "disagree": 0}, "mean_difference": -31.2, "mean_absolute_difference_as_percent_of_the_mean_size": 7.8, "mean_absolute_difference_in_changes_between_members_as_percent_of_their_mean_size": 24.3}, "r²SCAN-D4 against ωB97M-V": {"on_each_member's_sign": {"agree": 3, "disagree": 0}, "on_each_pair's_order": {"agree": 2, "disagree": 0, "too_close_to_tell": 1}, "mean_difference": -40.5, "mean_absolute_difference_as_percent_of_the_mean_size": 10.2, "mean_absolute_difference_in_changes_between_members_as_percent_of_their_mean_size": 51.4}, "ωB97M(2) against ωB97M-V": {"on_each_member's_sign": {"agree": 3, "disagree": 0}, "on_each_pair's_order": {"agree": 2, "disagree": 0, "too_close_to_tell": 1}, "mean_difference": -3.67, "mean_absolute_difference_as_percent_of_the_mean_size": 1.0, "mean_absolute_difference_in_changes_between_members_as_percent_of_their_mean_size": 52.1}, "CCSD(T) against ωB97M-V": {"on_each_member's_sign": {"agree": 3, "disagree": 0}, "on_each_pair's_order": {"agree": 2, "disagree": 0, "too_close_to_tell": 1}, "mean_difference": -4.7, "mean_absolute_difference_as_percent_of_the_mean_size": 1.2, "mean_absolute_difference_in_changes_between_members_as_percent_of_their_mean_size": 43.1}}}, {"quantity": "the length of the bond that breaks, in Å", "methods_and_checks": ["Relaxed in PBE0-D3(BJ), in the DFT code. On 33 measured gas-phase bond lengths, PBE0-D3(BJ) is off by a mean of 0.009 Å (0.5%), and passes the marks that were set beforehand."], "members": [{"member": "AlMe2(NMe2)", "PBE0-D3(BJ)": 1.781}, {"member": "AlMe(NMe2)2", "PBE0-D3(BJ)": 1.782}, {"member": "Al(NMe2)3", "PBE0-D3(BJ)": 1.777}]}]}